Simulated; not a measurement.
{"film": "amorphous Ga–Sn–Zn oxide (Ga:Sn:Zn = 1:2:4)", "defect": "one added H", "series": "Added H atoms in amorphous Ga–Sn–Zn oxide (Ga:Sn:Zn = 1:2:4), from site to site", "method": "Plane-wave PAW DFT in our DFT code, at the one k-point (¼, ¼, ¼) and at the film's own fixed lattice. r²SCAN found the structures, with the middle of a smooth cutoff at 330 eV in the searches and then at 540 eV. HSE06, DD-PBE0 and HISS are single points at those structures, at 510 eV. DD-PBE0 has 1/ε∞ = 0.275 of exact exchange, by the film's calculated ε∞, and HISS is a double range-separated hybrid. An even number of electrons was relaxed without spin, and then tested for a lower magnetic state in r²SCAN, but in the hybrids only at saddles with a narrow gap. \"HSE06, relaxed\" is no single point, but has each structure converged again in HSE06. At each charge DFT relaxed starting structures about the site, and for a full shell that stayed there a learned potential proposed more. The lowest form at the site was taken, which needn't be the lowest in the cell. Where hops were searched, it then settled, step by step, into any lower minimum that it reaches with its electrons kept, either over less than 0.2 eV or, if that minimum is no hop away, by a way no higher than its lowest hop. Values are for the settled form unless they say otherwise. H was searched throughout one sphere, of radius 3.5 Å about an O, so its forms lie at different places. At +1 it's a hydroxyl. At −1 it was searched as H⁻ on metal, and separately as a hydroxyl beside two electrons that metals trap within 4.2 Å of the H, and a level takes the lower of those in each method unless it says otherwise. That second search mostly began by drawing two metals together as the O between them made way, or by making room for a lone pair on any Sn, Sb or Ge. It had no learned potential, hops or settling, so how fast its form arises is unknown, and charge 0 wasn't started from it. A hop moves an O or H by over 1.5 Å to another site, or changes what an H is bonded to. It keeps any trapped electrons at every minimum and saddle on its way, and in r²SCAN has a barrier back of at least 0.15 eV. Its barrier is r²SCAN's highest saddle over the start, with no zero-point energy or correction for images. Where it has several, those within 0.1 eV of that one were tested too, and some lower ones, as where its prefactor is large. Its rate adds the waiting time over any of them that lengthens the wait by a quarter or more in some method. An untested one may still be the slowest. A rate is along that one way, and counts no time in any minimum but the start. A hop's end may fall further. A single hop may be undone, so these aren't the activation energies of diffusion. Climbing-image nudged elastic bands (NEBs) ran towards the likeliest neighbouring minima. A saddle was sought at each hump, and any that converged was relaxed down both sides, until saddles, or NEBs with no hump, joined the two ends, or a few rounds had run. The lowest hops found are given, with each sort of end in turn. Rates are from harmonic transition-state theory with quantum modes and no thermal expansion, times Skodje and Truhlar's tunnelling factor for a parabolic barrier. A prefactor is one saddle's rate divided by exp(−barrier/kT), so it includes the zero-point energy, which the barrier leaves out. Every method's rate has r²SCAN's prefactor, in which any other mode within 15 cm⁻¹ of zero counts as 15. The modes are the whole cell's, at the lower cutoff. Structures and charges are r²SCAN's. A metal counts as bonded to O and to H within 2.35 and 2.2 Å for Ga, 2.6 and 2.35 Å for Sn and 2.5 and 2.25 Å for Zn. A bond to O is broken or made if it passes that by 0.15 Å on both sides. Coordinates are in Å from the O, the vacant site, the H or the middle of two H.", "film's_making": "The film is modelled by 6 cubic and periodic cells of 165 atoms, with no surface and no hydrogen of their own. They're fully oxidised (Ga at +3, Sn at +4, Zn at +2), so no cation dopes them, and they have no carriers. A learned potential cooled each from a melt, at 30 K/ps from 1,900 to 700 K, at no pressure. Its cations began mixed at random, and cells so small can't show whether they would separate. r²SCAN relaxed the cells to zero pressure, though a cube keeps a shear stress, mostly of 1 to 2 GPa, and aged them: it put a vacancy (neutral, and +2) or a proton at each O, or a hydride beside each metal atom, relaxed, undid that and relaxed again, and kept forms that were over 0.04 eV lower with no O–O or metal–metal bond. A wider search can still find lower ones. A sputtered or ALD film isn't made so, and its structure may differ.", "known_errors": "A random sample of defects was repeated, across some tens of amorphous oxides of In or Sn with various other cations. At the same structures, 55 r²SCAN barriers differed in VASP by 0.04 eV (root mean square; 5% of their mean). Against the RPA at the same structures, 227 barriers differed by 14% of their mean in r²SCAN, 8% in HSE06, 7% in DD-PBE0 and 18% in HISS (root mean squares). On average r²SCAN's were 7% lower, and HISS's 7% higher. The following tests are of the same methods in amorphous In–Ga–Zn oxides, and not in this film. At 34 sites r²SCAN's search was repeated with twice the effort and another seed. Of their 50 lowest barriers, 37 stayed within 0.05 eV. The rest moved by a median of 24%, and three several-fold, mostly as the defect began in another form. At the full cutoff and with opposite finite differences, 12 hops' r²SCAN prefactors moved by 0.08 of a decade (root mean square; 20%), but the harmonic approximation itself wasn't tested. Converged again in cells eight times as large, in r²SCAN at the lower cutoff, 61 barriers moved by 0.10 eV (root mean square; 12% of their mean), and most where the defect rearranges the film widely. Nine more had saddles whose filled level lay over r²SCAN's conduction edge or within 0.3 eV of it, and at least four of those ionised. Even with their electrons kept at the defect, the nine fell by 25% on average (17% in HSE06 at those structures), and two by over 75%. ", "lab_check": "Nothing that this method gives for defects in this film has been checked against measurements. Against six measured amorphous oxides with Sn or Mg, HSE06's gaps were on average 31% too narrow, and HISS's and DD-PBE0's 12 and 15% off (root mean squares). What follows is of the same method in oxides of In, Ga and Zn alone. We found no measurement of single hops in a film, or of H⁻'s, so only H⁺'s long-range diffusion was tested. For H⁺ in crystalline In₂O₃, HSE06's diffusivity at 450 °C was 6 times the measured one, within our bar of 30 times, but its activation energy was 44% (0.21 eV) too high, which misses our bar of 25%. In amorphous InGaZnO₄, HSE06's diffusivity (a geometric mean of eight cells) was off from four measured ones by a factor of 12 (from the logarithms' root mean square), within the bar of 30, being about 12 times too low at 100 °C and 19 times too high at 400. Its activation energy was 54% (0.44 eV) over the slope through those four, which misses the bar of 25%, and the other methods' were 46 to 68% over. The search was widened after the first comparison, in which HSE06 had a factor of 14 and 61%. The four are from one study, by way of a later paper's figure, of films rich in H whose ratio we took to be 1:1:1, and don't lie on one line: deuterium's slope up to 200 °C is 0.89 eV, and H's from 300 °C is 1.29. In crystalline ZnO, where we set no bar as measured slopes disagree, HSE06's diffusivity at 300 °C was about 85 times two measured ones, which traps may lower. Models of films' anneals and transistors' drift that were built on like calculations have missed their tests against measurements.", "cell": {"atoms": "Ga10 Sn20 Zn40 O95", "side_Å": 12.68, "film's_density_g/cm³": 5.86}, "site": "cell 1, site 106, an O that was chosen at random, apart from its cell's others", "charges": [{"charge": "+1", "start": {"hydrogen_is": "a hydroxyl", "hydrogen": [{"nearest_O_Å": 0.983, "next_O_Å": 1.82, "between_those_O_Å": 2.76, "nearest_O's_metals": "Ga at 1.90 Å (4 O), Zn at 1.91 Å (4 O)", "Bader_charge_e": 0.62}]}, "search": "16 relaxations at neighbouring places, 74 NEBs and 82 saddles", "hops": [{"hop": "the proton moves to another O", "saddles_on_the_way": 1, "H_moves_Å": [0.71], "film's_change": {"furthest_move": "O by 1.06 Å", "move_over_0.5_Å": "3 O, 1 Zn and 1 Sn", "bonds_broken": "2 Sn–O and 3 Zn–O", "bonds_made": "1 Sn–O and 1 Zn–O"}, "saddle": {"its_unstable_mode_moves_most": "H", "hydrogen": [{"nearest_O_Å": 1.219, "next_O_Å": 1.24, "between_those_O_Å": 2.46, "nearest_O's_metals": "Ga at 1.96 Å (4 O), Zn at 1.98 Å (5 O), Sn at 2.34 Å (5 O)", "Bader_charge_e": 0.62}], "atoms_within_3.5_Å_of_the_moving_H_xyz": "H 0.00 0.00 0.00; O 0.43 -0.82 -0.79; O -0.40 0.88 0.77; Ga 1.70 -1.70 0.42; Zn 1.54 0.39 -1.89; O -2.43 -0.83 -0.30; Zn -2.40 1.04 0.43; O 0.95 -1.39 2.09; Sn -1.54 -0.87 -2.03; O -0.79 0.91 -2.45; Sn 0.13 0.42 2.82; Sn 0.86 2.63 0.71; O 1.51 2.25 -1.10; O 1.79 1.44 2.15; O 3.13 -0.47 0.44", "imaginary_wavenumber_cm⁻¹": 777}, "end": {"hydrogen_is": "a hydroxyl", "hydrogen": [{"nearest_O_Å": 0.994, "next_O_Å": 1.77, "between_those_O_Å": 2.76, "nearest_O's_metals": "Zn at 2.09 Å (4 O), Sn at 2.22 Å (6 O), Sn at 2.23 Å (5 O)", "Bader_charge_e": 0.61}]}, "end_over_the_start_eV": {"r²SCAN": 0.33, "HSE06": 0.31, "DD-PBE0": 0.32, "HISS": 0.29, "HSE06, relaxed": 0.31}, "barrier_eV": {"r²SCAN": 0.52, "HSE06": 0.54, "DD-PBE0": 0.57, "HISS": 0.64, "HSE06, relaxed": 0.55}, "barrier's_range_across_methods": {"eV": 0.12, "percent_of_their_mean": 22}, "zero-point_change_eV": -0.14, "rates": {"100 °C": {"prefactor_THz": 820.0, "log10_of_the_rate_per_second": {"r²SCAN": 7.9, "HSE06": 7.6, "DD-PBE0": 7.2, "HISS": 6.2, "HSE06, relaxed": 7.6}, "range_in_decades": 1.6, "H's_rate_over_D's": 3.8}, "250 °C": {"prefactor_THz": 250.0, "log10_of_the_rate_per_second": {"r²SCAN": 9.4, "HSE06": 9.2, "DD-PBE0": 8.9, "HISS": 8.2, "HSE06, relaxed": 9.2}, "range_in_decades": 1.2, "H's_rate_over_D's": 2.7}, "400 °C": {"prefactor_THz": 140.0, "log10_of_the_rate_per_second": {"r²SCAN": 10.2, "HSE06": 10.1, "DD-PBE0": 9.9, "HISS": 9.3, "HSE06, relaxed": 10.1}, "range_in_decades": 0.9, "H's_rate_over_D's": 2.2}}}, {"hop": "the proton moves to another O", "saddles_on_the_way": 2, "at_the_highest": "H turns on its O", "H_moves_Å": [3.12], "film's_change": {"furthest_move": "Sn by 1.07 Å", "move_over_0.5_Å": "1 Sn, 3 O and 1 Zn", "bonds_broken": "2 Sn–O and 3 Zn–O", "bonds_made": "1 Sn–O and 1 Zn–O"}, "saddle": {"its_unstable_mode_moves_most": "H", "hydrogen": [{"nearest_O_Å": 0.966, "next_O_Å": 2.52, "between_those_O_Å": 2.95, "nearest_O's_metals": "Zn at 1.98 Å (5 O), Sn at 2.13 Å (5 O)", "Bader_charge_e": 0.57}], "atoms_within_3.5_Å_of_the_moving_H_xyz": "H 0.00 0.00 0.00; O 0.12 0.29 -0.91; Sn -1.87 0.71 -1.53; O 1.67 -1.85 0.40; Ga 2.02 -0.39 1.49; Zn 1.22 1.91 -1.25; O -2.55 0.70 0.30; O 0.83 0.12 2.76; O -0.59 2.49 1.53; Zn 1.71 -2.18 -1.54; O -2.01 -1.22 -2.29; O -1.08 2.51 -1.85; O 3.07 1.09 1.12", "imaginary_wavenumber_cm⁻¹": 258}, "end": {"hydrogen_is": "a hydroxyl", "hydrogen": [{"nearest_O_Å": 0.994, "next_O_Å": 1.73, "between_those_O_Å": 2.7, "nearest_O's_metals": "Ga at 1.93 Å (4 O), Zn at 2.04 Å (5 O), Zn at 2.29 Å (4 O)", "Bader_charge_e": 0.6}]}, "end_over_the_start_eV": {"r²SCAN": 0.51, "HSE06": 0.49, "DD-PBE0": 0.5, "HISS": 0.53, "HSE06, relaxed": 0.49}, "barrier_eV": {"r²SCAN": 0.75, "HSE06": 0.73, "DD-PBE0": 0.75, "HISS": 0.81, "HSE06, relaxed": 0.73}, "barrier's_range_across_methods": {"eV": 0.08, "percent_of_their_mean": 10}, "zero-point_change_eV": -0.06, "other_saddles_that_slow_it": [{"over_r²SCAN's_highest_eV": {"r²SCAN": -0.03, "HSE06": 0.0, "DD-PBE0": 0.02, "HISS": 0.05}, "imaginary_wavenumber_cm⁻¹": 676, "zero-point_change_eV": -0.14, "prefactor_THz": {"100 °C": 340.0, "250 °C": 120.0, "400 °C": 71.0}}], "rates": {"100 °C": {"prefactor_THz": 66.0, "log10_of_the_rate_per_second": {"r²SCAN": 3.6, "HSE06": 3.8, "DD-PBE0": 3.6, "HISS": 2.6, "HSE06, relaxed": 3.8}, "range_in_decades": 1.3, "H's_rate_over_D's": 1.5}, "250 °C": {"prefactor_THz": 57.0, "log10_of_the_rate_per_second": {"r²SCAN": 6.4, "HSE06": 6.5, "DD-PBE0": 6.3, "HISS": 5.5, "HSE06, relaxed": 6.5}, "range_in_decades": 1.0, "H's_rate_over_D's": 1.5}, "400 °C": {"prefactor_THz": 55.0, "log10_of_the_rate_per_second": {"r²SCAN": 7.9, "HSE06": 8.0, "DD-PBE0": 7.8, "HISS": 7.2, "HSE06, relaxed": 8.0}, "range_in_decades": 0.8, "H's_rate_over_D's": 1.5}}, "notes": ["Its rates, and H's over D's (in r²SCAN), count the other saddle given too, while the barrier and the prefactor beside them are those of r²SCAN's highest alone. A height over it is from single points at both saddles, as the search left them, with spin tested only at a narrow gap. Relaxed HSE06 takes HSE06's."]}, {"hop": "the proton moves to another O", "saddles_on_the_way": 2, "H_moves_Å": [3.45], "film's_change": {"furthest_move": "O by 1.09 Å", "move_over_0.5_Å": "3 O, 1 Sn and 2 Zn", "bonds_broken": "2 Sn–O and 4 Zn–O", "bonds_made": "1 Sn–O and 1 Zn–O"}, "saddle": {"its_unstable_mode_moves_most": "H", "hydrogen": [{"nearest_O_Å": 1.048, "next_O_Å": 1.49, "between_those_O_Å": 2.42, "nearest_O's_metals": "Ga at 1.92 Å (5 O), Zn at 2.07 Å (4 O), Zn at 2.27 Å (5 O)", "Bader_charge_e": 0.62}], "atoms_within_3.5_Å_of_the_moving_H_xyz": "H 0.00 0.00 0.00; O 0.71 -0.61 0.46; O -0.47 1.40 -0.20; Ga 0.92 0.95 1.58; Zn 1.12 -1.21 -1.47; O -1.45 -2.46 -0.36; O 1.74 0.31 -2.36; Sn -2.36 1.68 -1.01; Zn 0.46 2.97 -0.89; Zn -0.81 -2.71 1.48; O -2.62 -0.19 -1.85; Zn 2.30 -1.91 1.45; O -0.03 1.26 3.08; O 2.21 2.26 1.42", "imaginary_wavenumber_cm⁻¹": 156}, "end": {"hydrogen_is": "a hydroxyl", "hydrogen": [{"nearest_O_Å": 0.974, "next_O_Å": 2.11, "between_those_O_Å": 2.94, "nearest_O's_metals": "Ga at 2.00 Å (4 O), Zn at 2.07 Å (4 O), Zn at 2.12 Å (5 O)", "Bader_charge_e": 0.59}]}, "end_over_the_start_eV": {"r²SCAN": 0.63, "HSE06": 0.59, "DD-PBE0": 0.6, "HISS": 0.58, "HSE06, relaxed": 0.6}, "barrier_eV": {"r²SCAN": 1.28, "HSE06": 1.26, "DD-PBE0": 1.29, "HISS": 1.38, "HSE06, relaxed": 1.26}, "barrier's_range_across_methods": {"eV": 0.11, "percent_of_their_mean": 9}, "zero-point_change_eV": -0.1, "rates": {"100 °C": {"prefactor_THz": 120.0, "log10_of_the_rate_per_second": {"r²SCAN": -3.2, "HSE06": -2.9, "DD-PBE0": -3.3, "HISS": -4.5, "HSE06, relaxed": -3.0}, "range_in_decades": 1.5, "H's_rate_over_D's": 1.7}, "250 °C": {"prefactor_THz": 64.0, "log10_of_the_rate_per_second": {"r²SCAN": 1.4, "HSE06": 1.7, "DD-PBE0": 1.4, "HISS": 0.6, "HSE06, relaxed": 1.6}, "range_in_decades": 1.1, "H's_rate_over_D's": 1.5}, "400 °C": {"prefactor_THz": 45.0, "log10_of_the_rate_per_second": {"r²SCAN": 4.0, "HSE06": 4.2, "DD-PBE0": 4.0, "HISS": 3.4, "HSE06, relaxed": 4.2}, "range_in_decades": 0.9, "H's_rate_over_D's": 1.4}}}]}, {"charge": "−1", "start": {"hydrogen_is": "H on metal", "hydrogen": [{"nearest_O_Å": 2.497, "its_metals": "Zn at 1.76 Å (3 O), Sn at 1.77 Å (4 O)", "Bader_charge_e": -0.41}]}, "search": "43 relaxations at neighbouring places, 23 NEBs and 31 saddles", "hops": [{"hop": "from H on metal to a hydroxyl", "saddles_on_the_way": 1, "H_moves_Å": [1.11], "film's_change": {"furthest_move": "O by 0.88 Å", "move_over_0.5_Å": "3 O and 2 Zn", "bonds_broken": "1 Ga–O, 1 Sn–O and 3 Zn–O", "bonds_made": "1 Sn–O and 5 Zn–O"}, "saddle": {"its_unstable_mode_moves_most": "H", "hydrogen": [{"nearest_O_Å": 1.525, "its_metals": "Sn at 1.80 Å (4 O)", "Bader_charge_e": -0.03}], "atoms_within_3.5_Å_of_the_moving_H_xyz": "H 0.00 0.00 0.00; O -0.68 -1.07 -0.84; Sn -0.07 1.65 0.69; Zn -1.33 -1.89 0.78; O -1.53 1.83 -1.09; Sn -1.18 0.27 -2.35; O 0.58 -2.42 1.26; O 1.06 0.40 -2.56; O 1.82 1.68 1.61; O -1.24 1.79 2.30; Zn 1.05 -1.64 -2.58; Zn 3.07 -1.14 0.38; O 2.10 -2.41 -1.09", "imaginary_wavenumber_cm⁻¹": 602}, "end": {"hydrogen_is": "a hydroxyl", "hydrogen": [{"nearest_O_Å": 0.983, "next_O_Å": 2.61, "between_those_O_Å": 2.81, "nearest_O's_metals": "Zn at 2.06 Å (5 O), Sn at 2.13 Å (6 O)", "Bader_charge_e": 0.52}], "trapped_electrons": {"of_the_highest_filled_level": "Sn with 3 O has 26% (and gains 1.00 e)"}}, "end_over_the_start_eV": {"r²SCAN": -0.42, "HSE06": -0.5, "DD-PBE0": -0.5, "HISS": -0.41, "HSE06, relaxed": -0.5}, "barrier_eV": {"r²SCAN": 0.49, "HSE06": 0.49, "DD-PBE0": 0.51, "HISS": 0.64, "HSE06, relaxed": 0.49}, "barrier's_range_across_methods": {"eV": 0.15, "percent_of_their_mean": 29}, "zero-point_change_eV": -0.08, "rates": {"100 °C": {"prefactor_THz": 120.0, "log10_of_the_rate_per_second": {"r²SCAN": 7.5, "HSE06": 7.5, "DD-PBE0": 7.2, "HISS": 5.4, "HSE06, relaxed": 7.5}, "range_in_decades": 2.1, "H's_rate_over_D's": 1.9}, "250 °C": {"prefactor_THz": 70.0, "log10_of_the_rate_per_second": {"r²SCAN": 9.1, "HSE06": 9.1, "DD-PBE0": 9.0, "HISS": 7.7, "HSE06, relaxed": 9.1}, "range_in_decades": 1.5, "H's_rate_over_D's": 1.6}, "400 °C": {"prefactor_THz": 54.0, "log10_of_the_rate_per_second": {"r²SCAN": 10.1, "HSE06": 10.1, "DD-PBE0": 9.9, "HISS": 8.9, "HSE06, relaxed": 10.1}, "range_in_decades": 1.1, "H's_rate_over_D's": 1.4}}, "notes": ["At the end, in r²SCAN, the highest filled level lies over the conduction edge or within 0.3 eV of it, so in a larger cell the band may take its electrons."]}, {"hop": "H moves among the metals", "saddles_on_the_way": 1, "H_moves_Å": [2.18], "film's_change": {"furthest_move": "O by 1.29 Å", "move_over_0.5_Å": "2 O and 1 Zn", "bonds_broken": "1 Ga–O and 1 Zn–O", "bonds_made": "2 Sn–O and 2 Zn–O"}, "saddle": {"its_unstable_mode_moves_most": "O", "hydrogen": [{"nearest_O_Å": 2.232, "its_metals": "Sn at 1.70 Å (4 O)", "Bader_charge_e": -0.32}], "moving_O's_metals": "Zn at 1.85 Å (4 O), Sn at 2.00 Å (6 O)", "atoms_within_3.5_Å_of_the_moving_O_xyz": "O 0.00 0.00 0.00; Zn -0.50 -1.05 1.44; Sn -0.41 1.04 -1.65; H 1.72 1.63 0.12; O -0.15 -0.92 -2.49; O -0.77 2.65 -0.41; Sn 0.68 2.46 1.17; O -1.85 -2.14 -0.06; Zn 1.82 -0.91 -2.01; O 1.39 -1.66 1.88; Ga -0.71 -2.39 -1.45; O 1.83 1.10 -2.05; Zn -2.96 -0.48 -0.23; O -2.50 0.88 -1.67; O -2.81 1.04 0.99; O 2.84 -1.67 -0.49", "imaginary_wavenumber_cm⁻¹": 134}, "end": {"hydrogen_is": "H on metal", "hydrogen": [{"nearest_O_Å": 2.202, "its_metals": "Sn at 1.73 Å (5 O), Ga at 2.05 Å (4 O)", "Bader_charge_e": -0.41}]}, "end_over_the_start_eV": {"r²SCAN": 0.4, "HSE06": 0.38, "DD-PBE0": 0.39, "HISS": 0.45, "HSE06, relaxed": 0.38}, "barrier_eV": {"r²SCAN": 0.58, "HSE06": 0.54, "DD-PBE0": 0.54, "HISS": 0.55, "HSE06, relaxed": 0.54}, "barrier's_range_across_methods": {"eV": 0.04, "percent_of_their_mean": 7}, "zero-point_change_eV": -0.01, "rates": {"100 °C": {"prefactor_THz": 4.3, "log10_of_the_rate_per_second": {"r²SCAN": 4.8, "HSE06": 5.3, "DD-PBE0": 5.4, "HISS": 5.1, "HSE06, relaxed": 5.3}, "range_in_decades": 0.6, "H's_rate_over_D's": 1.0}, "250 °C": {"prefactor_THz": 4.4, "log10_of_the_rate_per_second": {"r²SCAN": 7.1, "HSE06": 7.4, "DD-PBE0": 7.5, "HISS": 7.3, "HSE06, relaxed": 7.4}, "range_in_decades": 0.4, "H's_rate_over_D's": 1.0}, "400 °C": {"prefactor_THz": 4.5, "log10_of_the_rate_per_second": {"r²SCAN": 8.3, "HSE06": 8.6, "DD-PBE0": 8.6, "HISS": 8.5, "HSE06, relaxed": 8.6}, "range_in_decades": 0.3, "H's_rate_over_D's": 1.0}}}]}], "note_on_the_runs": "A run of rough relaxations has up to four, with the time of all and the steps of the longest.", "run_times": ["rough r²SCAN relaxations of a search, in our DFT code, 16 runs (166 atoms): 178 to 2,380 s each on 4 vCPUs (AMD EPYC, Intel Xeon).", "rough r²SCAN bands, with their saddles and descents, in our DFT code, 97 runs (166 atoms): 167 to 5,589 s each on 4 vCPUs (AMD EPYC, AMD EPYC 9755, Intel Xeon).", "r²SCAN saddle search and single point, in our DFT code, 5 runs (166 atoms): 187 to 535 s each on 8 vCPUs (AMD EPYC, AMD EPYC 9755, Intel Xeon 6975P-C).", "single points in HSE06, DD-PBE0, HISS, with the search for lower states, in our DFT code, 10 runs (166 atoms): 39 to 61 s each on one H100.", "HSE06 saddle search and single point, in our DFT code, 5 runs (166 atoms): 28 to 47 s each on one H100.", "r²SCAN relaxation and single point, in our DFT code, 5 runs (166 atoms): 159 to 359 s each on 8 vCPUs (AMD EPYC, Intel Xeon).", "HSE06 relaxation and single point, in our DFT code, 5 runs (166 atoms): 22 to 32 s each on one H100.", "the whole cell's rough r²SCAN force constants, by finite differences, in our DFT code, 8 runs (166 atoms): 176 to 232 s each on one H100.", "single points in r²SCAN, HSE06, DD-PBE0, HISS, with the search for lower states, in our DFT code, 2 runs (166 atoms): 45 to 46 s each on one H100."]}